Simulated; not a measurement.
{"formula": "BiAuO3", "space_group": "Pnma", "property": "relaxed structure and formation energy", "method": {"name": "r²SCAN+rVV10", "program": "dft", "known_error": "On layered crystals in our tests, it missed measured formation enthalpies by 0.08 eV per atom and volumes by 1.9% on average. Its competing phases and elements may have used any of our builds. Put on one zero, their energies agreed within 0.13 meV per atom in nine of ten, but about one magnetic run in fifty ended in another state."}, "notes": ["A learned potential took the relaxation's first steps, and DFT finished it. No distortion of lower symmetry was looked for, except any that an order of spins or orbitals brings, so the crystal may be unstable against one.", "The values with spin–orbit coupling rest on a further run, with no atom moved. All the others leave it out. In our tests on four compounds of Pb, formation energies lay 0.12 eV per atom below measured enthalpies on average without the coupling, and 0.03 below with it.", "The hull is built from a list of measured and predicted phases of these elements, in the same method. Most of those were relaxed by a learned potential and then loosely by DFT, which in a few left the potential's cell as it was.", "In our tests the cohesive energies of 22 transition metals missed by 0.4 eV per atom on average, and a compound carries its elements' errors in proportion.", "Without spin–orbit coupling, which lowers free atoms of Tl, Pb, Bi and Po, the cohesive energy is too high.", "A label such as O1 counts that element's sites, in the structure's order.", "The formation energy is relative to rhombohedral Bi, fcc Au and O₂ molecules.", "In our tests on compounds of Rh, Ir, Pd, Pt or Au with oxygen or a halogen, the gap in r²SCAN+rVV10 was typically 30 to 50% narrower than HSE06's, which may itself be too wide."], "structure": {"cell": {"a": 7.458, "b": 6.935, "c": 5.59}, "sites": [["Bi", "4c", 0.0915, 0.25, 0.4824], ["Au", "4a", 0, 0, 0], ["O", "4c", 0.4291, 0.25, 0.657], ["O", "8d", 0.1212, 0.5467, 0.6875]], "relaxed_in": "r²SCAN+rVV10", "before_relaxation": {"source": "a calculated one from the Alexandria database", "space_group": "Pnma", "cell": {"a": 7.731, "b": 7.03, "c": 5.754}, "sites": [["Bi", "4c", 0.0886, 0.25, 0.4895], ["Au", "4a", 0, 0, 0], ["O", "4c", 0.4278, 0.25, 0.6552], ["O", "8d", 0.1118, 0.5472, 0.6876]]}}, "values": {"formation_energy_eV_per_atom": -0.766, "energy_above_hull_meV_per_atom": 40, "cohesive_energy_eV_per_atom": 3.75, "band_gap_eV": 1.13, "gap_is_direct": false, "least_direct_gap_eV": 1.16, "density_g_per_cm3": 10.43, "volume_Å3_per_atom": 14.46, "magnetic_order": "none", "formation_energy_with_spin_orbit_eV_per_atom": -0.695, "band_gap_with_spin_orbit_eV": 1.17, "least_direct_gap_with_spin_orbit_eV": 1.2, "dimensions_of_bonding": 2, "is_polar": false, "nearest_neighbours_Å": {"Au–O": 1.99, "Bi–O": 2.33}, "neighbours": {"Bi": "6 O (5 at 2.33 to 2.37 and 1 at 2.70 Å) [2 more O at 3.05 Å]", "Au": "4 O (2 at 1.99 and 2 at 2.01 Å) [AuO₄ square, angles 83 to 97°]", "O1": "2 Au at 2.01 Å (119° apart) and 2 Bi at 2.35 and 2.70 Å", "O2": "1 Au at 1.99 Å and 2 Bi at 2.33 and 2.37 Å"}, "shortest_distances_of_other_pairs_Å": {"Bi–Au": 3.28, "Au–Au": 3.47, "Bi–Bi": 3.73}, "lowest_mixture_of_other_formulas": [{"formula": "Bi4Au2O9", "space_group": "Pbca", "share_of_atoms": 0.5, "formation_energy_eV_per_atom": -1.014, "structure_is_from": "the Materials Project"}, {"formula": "BiAu2O4", "space_group": "P-1", "share_of_atoms": 0.467, "formation_energy_eV_per_atom": -0.637, "structure_is_from": "our own calculations"}, {"formula": "O2", "space_group": "C2/m", "share_of_atoms": 0.033, "formation_energy_eV_per_atom": -0.068, "structure_is_from": "the Materials Project"}], "energy_above_that_mixture_meV_per_atom": 40}, "notes_on_the_results": {"notes": ["Through its 6 O, Bi shares edges with 2 Bi and 2 Au, and corners with 2 Bi (Bi–O–Bi 142°) and 4 Au. Through its 4 O, Au shares edges with 2 Bi, and corners with 4 Bi and 2 Au (Au–O–Au 119°).", "The strongest bonds, judged by their lengths, form layers, and the shortest contact between those is Bi–O at 2.70 Å. The longer bonds between the layers would make it count as three-dimensional if all were about 0.1 Å shorter, so calling it layered says little about how firmly the layers hold.", "Another structure of this formula, one built by analogy with a form of LaAuO₃, in space group Pbcm, lies 34 meV per atom below the crystal. That structure has a formation energy of −0.800 eV per atom and 14.5 Å³ per atom, and is listed with 20 atoms in its primitive cell. On its own mesh of k-points, that structure's gap is 1.0 eV in r²SCAN+rVV10.", "The relaxed crystal is itself among the listed phases, one from Alexandria.", "No moments survive from a start with parallel spins.", "The band gap is indirect, from Γ to the zone-boundary point k = (0.5, 0, 0.5). The least direct gap lies at the zone-boundary point k = (0.5, 0, 0.5). Here k is in the reciprocal axes of the conventional cell."]}, "run_times": {"relaxation_and_ground_state": ["The learned potential PET-MAD, first guess at the structure, which DFT may not use (20 atoms): 10 s on 4 vCPUs (Intel Xeon).", "r²SCAN+rVV10 single point (20 atoms, 36 k-points, spin-polarised): 36 s on 4 vCPUs (Intel Xeon Platinum 8375C).", "r²SCAN+rVV10 relaxation (20 atoms, 36 k-points, 10 steps): 43 s on 4 vCPUs (Intel Xeon Platinum 8488C).", "r²SCAN+rVV10 relaxation (20 atoms, 144 k-points, 2 steps): 9 s on 16 vCPUs (AMD EPYC).", "r²SCAN+rVV10 single point with band energies, 4 runs (20 atoms, 36 k-points): from 17 s (bands at 17 k-points) to 33 s (bands at 47 k-points) on 4 vCPUs (Intel Xeon 6975P-C), summing to 1.8 min.", "r²SCAN+rVV10 single point (20 atoms, 24 k-points): 12 s on 4 vCPUs (Intel Xeon 6975P-C).", "r²SCAN+rVV10+SOC single point with band energies (20 atoms, 24 k-points, bands at 13 k-points): 3 s on one H100 GPU.", "Together these used 16 vCPU-minutes and 3 s of an H100."]}}